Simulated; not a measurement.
{"formula": "KGdSe4", "space_group": "P4/nbm", "property": "magnetocrystalline anisotropy and orbital moments", "method": {"name": "r²SCAN with spin–orbit coupling, in the projected form, by second variation, and then self-consistently", "program": "dft", "known_error": "On insulators of Gd and Eu in our tests, the results that passed our checks missed the measured anisotropy by up to 0.4 meV for each such atom. r²SCAN has no unique form for spins that can tilt. On 60 random magnets with small cells, in the DFT code but with older PAW data and coarser k-meshes, the spin–orbit part in its multicollinear form, which we trust less, differed from the projected form's by a median of 21%, and had the other sign for 6."}, "notes": ["In the calculated order, spins are opposed in all of the Gd–Gd pairs at 4.43 Å and in none at 6.27 Å. The real crystal's pattern can be another.", "A half-filled f shell has next to no orbital moment, so its own anisotropy is small. In our tests on gadolinium and on compounds of it and of europium, the results that passed our checks missed the measured anisotropy by up to 0.4 meV for each such atom in insulators, in r²SCAN, and by up to 1.8 in metals, in PBEsol.", "The anisotropy is for 0 K, and includes the dipolar energy. We haven't tested the orbital moments against measurements.", "The remaining notes are on the crystal's structure and ground state.", "r²SCAN+rVV10 can choose the wrong magnetic order, or give one to a crystal that really has none."], "caution": "Some of these results are doubtful; see the notes after them.", "structure": {"origin_choice": 2, "cell": {"a": 6.265, "c": 8.181}, "sites": [["K", "2a", 0.25, 0.25, 0], ["Gd", "2b", 0.25, 0.25, 0.5], ["Se", "8m", 0.1147, 0.8853, 0.2876]], "relaxed_in": "r²SCAN+rVV10", "starting_structure": "a calculated one, made by putting other elements into a structure from the Materials Project or the Crystallography Open Database and relaxing it with the learned potential PET-OMat"}, "values": {"anisotropy_constant_MJ_per_m3": -0.35, "anisotropy_energy_meV_per_magnetic_atom": -0.35, "easy_plane_at_right_angles_to": "c", "direction_is_clear_of_the_known_error": false, "orbital_moments_μB": {"spins along c": {"Gd": 0.015}, "spins along a": {"Gd": 0.019}}}, "ground_state": {"method": "r²SCAN+rVV10", "program": "dft", "energy_above_hull_meV_per_atom": 0, "magnetic_order": "antiferromagnetic"}, "notes_on_the_results": {"notes": ["Spin–orbit coupling is added to the collinear state by second variation, and then self-consistently. In r²SCAN the spin moments within atomic spheres are Gd ±7.01 μB. Without spin–orbit coupling, and on a rough k-mesh, the gap is about 1.0 eV. With the coupling, the narrowest in the self-consistent runs is 0.88 eV.", "The spins come out lying in the plane at right angles to c. Along c they cost 0.355 meV per magnetic atom more, so K = −0.354 MJ/m³, to within about 0.011 from the k-points and their smearing. K is less than semilocal functionals can miss by for half-filled f shells, so which direction is easier isn't settled.", "In meV per magnetic atom, the energy along a less that along c is made of −0.44 from spin–orbit coupling in second variation, +0.03 from making it self-consistent and +0.06 from the dipolar fields between the atoms (without a sample's shape). Half the change in each element's spin–orbit energy is K +0.00, Gd −0.25, Se −0.21. That splits what two elements cause together equally between them, and would add up to the first part if second order were exact.", "Orbital moments are means over a site's atoms, projected on orthogonalised (Löwdin) atomic orbitals, in second variation, and positive where parallel to the atom's spin.", "The dipolar part is summed over the spin density of the run without spin–orbit coupling. It leaves out each atom's field on itself, taking an atom to be all the points that lie nearest to it.", "In its projected form, r²SCAN sees the spin density only along the direction that is being tested, so a tilt of the spins away from that direction has no exchange field.", "The finest k-mesh has 432 points, with a smearing of 0.05 eV. The directions are compared by their free energies at that smearing. The PAW data and the cutoff, of 495 eV, are the defaults of the DFT code.", "The remaining notes are on the crystal's structure and ground state.", "At its size, the gap in r²SCAN+rVV10 is typically 20 to 40% too narrow, by our tests, and can be under half the real one."]}, "run_times": {"this_property": ["r²SCAN single point (12 atoms, 54 k-points, spin-polarised): 17 s on 16 vCPUs (Intel Xeon).", "NumPy and SciPy, dipolar sum over the spin density: 8 s on 16 vCPUs (Intel Xeon).", "r²SCAN single point with force-theorem magnetic anisotropy, continued from the converged state (12 atoms, 54 k-points, 432-point k-mesh for the non-self-consistent bands, spin-polarised): 2.0 min on 16 vCPUs (Intel Xeon).", "r²SCAN+SOC single point, 2 runs (12 atoms, 432 k-points, non-collinear): 2.8 to 4.5 min each on 16 vCPUs (Intel Xeon).", "Together these used 2.6 vCPU-hours."]}}